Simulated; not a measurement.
{"formula": "ZrTa3Ni2", "space_group": "Fmm2", "property": "Bader charges", "method": {"name": "r²SCAN, with Bader's analysis of the density", "program": "our DFT code", "known_error": "In our tests on over 100 crystals, our DFT code's and VASP's mean charges of an element differed by 0.01 e in the median, and by about 0.3 e at most, in perchlorates, where our DFT code's match a calculation with all the electrons."}, "notes": ["Sites are numbered by element in the order of the structure's list, and are given only where an element's atoms differ by 0.05 e or more.", "A Bader charge is not an oxidation state: in a salt it's usually smaller, and in an alloy it also counts how the atoms share the space.", "Our own script averages the atoms' charges, and gives any maximum of the density on a bond between two like atoms of a non-metal or metalloid to those atoms.", "Electrons between the atoms, as in an electride, count as an atom's unless the density has a maximum there.", "The values leave out spin–orbit coupling."], "structure": {"cell": {"a": 4.913, "b": 8.898, "c": 8.802}, "sites": [["Zr", "4a", 0, 0, 0], ["Ta", "4a", 0, 0, 0.3185], ["Ta", "8c", 0, 0.1599, 0.6588], ["Ni", "8b", 0.25, 0.25, 0.4069]], "relaxed_in": "r²SCAN", "starting_structure": "a calculated one from the Open Quantum Materials Database"}, "values": {"mean_charges_e": {"Zr": 1.26, "Ta": 0.42, "Ni": -1.27}, "charges_of_unlike_sites_e": {"Ta1": 0.34, "Ta2": 0.46}, "mean_basin_volumes_Å3": {"Zr": 13.9, "Ta": 17.6, "Ni": 14.8}}, "ground_state": {"method": "r²SCAN", "program": "our DFT code", "energy_above_hull_meV_per_atom": 56, "magnetic_order": "none"}, "run_times": {"this_property": ["Our DFT code, r²SCAN single point with Bader charges (6 atoms, 10×10×10 k-mesh): 57 s on 4 vCPUs (AMD EPYC)."]}}